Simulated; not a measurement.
{"formula": "C18H12Lu2O14", "space_group": "P-1", "property": "effective masses", "method": {"name": "r²SCAN+rVV10 without spin–orbit coupling or phonons, as the bare bands' conductivity masses, averaged over each edge's carriers at 300 K", "program": "The DFT code and BoltzTraP2 26.3.1"}, "notes": ["A carrier's mass is the harmonic mean over directions.", "The distance to the next band is the least at one k-point, among the states within 0.1 eV of the edge.", "A density-of-states mass gives the effective density of states at 300 K, and can lie under the conductivity mass where a band isn't parabolic.", "r²SCAN puts lutetium's filled 4f level too high, so it may form the valence top here or mix into it, where a real crystal's doesn't.", "Values are capped at 50 mₑ. A heavier mass is only rough, and the interpolation's noise can make it far too light.", "Coordinates of k are in the reciprocal axes of the conventional cell.", "The remaining notes are on the crystal's structure and ground state.", "The gap in r²SCAN+rVV10 is typically 20 to 30% too narrow, by our tests."], "caution": "Some of these results are doubtful; see the notes after them.", "values": {"electron_mass_mₑ": 3.6, "electron_masses_by_direction_mₑ": {"at 17° from the normal to the bc plane": 2.5, "at 14° from c": 3.7, "at 18° from the normal to the ac plane": 6.3}, "electron_density_of_states_mass_mₑ": 3.0, "effective_density_of_conduction_states_at_300_K_per_cm3": 1.3e+20, "conduction_bottom_at": "zone-boundary point k = (0.5, −0.5, 0)", "distance_to_the_next_conduction_band_eV": 0.2, "hole_mass_mₑ": 33, "hole_masses_by_direction_mₑ": {"at 7° from [11−1]": 22, "at 5° from [1−10]": 29, "at 8° from [111]": "over 50"}, "hole_density_of_states_mass_mₑ": 17, "effective_density_of_valence_states_at_300_K_per_cm3": 1.7e+21, "valence_top_at": "near k = (−0.2, 0.33, 0.17)", "distance_to_the_next_valence_band_eV": 0.22}, "structure": {"cell": {"a": 6.957, "b": 7.426, "c": 10.077, "alpha": 74.88, "beta": 71.67, "gamma": 87.99}, "sites": [["Lu", "2i", 0.1886, 0.2836, 0.4863], ["H", "2i", 0.228, 0.4101, 0.1489], ["H", "2i", 0.182, 0.8046, 0.0889], ["H", "2i", 0.3398, 0.3887, 0.8959], ["H", "2i", 0.276, 0.6606, 0.332], ["H", "2i", 0.4314, 0.8085, 0.8497], ["H", "2i", 0.4937, 0.5859, 0.333], ["C", "2i", 0.0639, 0.4905, 0.8565], ["C", "2i", 0.126, 0.4659, 0.7077], ["C", "2i", 0.1281, 0.4477, 0.0839], ["C", "2i", 0.1913, 0.4373, 0.9415], ["C", "2i", 0.212, 0.9886, 0.2794], ["C", "2i", 0.3222, 0.8888, 0.0496], ["C", "2i", 0.3602, 0.997, 0.1339], ["C", "2i", 0.4176, 0.9285, 0.5575], ["C", "2i", 0.4613, 0.8909, 0.9161], ["O", "2i", 0.0317, 0.5374, 0.6193], ["O", "2i", 0.1117, 0.8344, 0.3485], ["O", "2i", 0.198, 0.1291, 0.3273], ["O", "2i", 0.2471, 0.9887, 0.6062], ["O", "2i", 0.2672, 0.357, 0.6723], ["O", "2i", 0.3583, 0.5502, 0.3346], ["O", "2i", 0.4707, 0.7638, 0.5921]], "relaxed_in": "r²SCAN+rVV10", "starting_structure": "a measured one from the Crystallography Open Database"}, "ground_state": {"method": "r²SCAN+rVV10", "program": "dft", "energy_above_hull_meV_per_atom": 130, "magnetic_order": "none"}, "notes_on_the_results": {"notes": ["Holes, whose edge lies at a point near k = (−0.2, 0.33, 0.17): 21.5 mₑ at 7° from [11−1], 28.7 at 5° from [1−10] and 120 at 8° from [111], with a harmonic mean of 33.4. Their density-of-states mass, with all bands and valleys, is 16.6 mₑ. At the edge's own wavevector, the next band lies 0.33 eV lower. Among the states within 0.1 eV of the edge, that vertical distance falls to about 0.22 eV.", "HSE06 puts the valence top at zone-boundary point k = (0, 0, 0.5), so the holes' masses may differ from these."], "on_the_method": {"known_error": "We have no test on bands as narrow as its electrons' and holes', whose masses depend strongly on the functional, and whose real carriers often hop as small polarons."}}, "run_times": {"this_property": ["r²SCAN+rVV10 single point with band energies, 5 runs (46 atoms, 24 k-points): from 11 s (bands at 1 k-point) to 47 s (bands at 320 k-points) on 16 vCPUs (AMD EPYC), summing to 2.7 min.", "BoltzTraP2, band interpolation and Boltzmann transport (46 atoms, 7 bands, 294 irreducible k-points): 4 s on 4 vCPUs (Intel Xeon).", "Together these used 43 vCPU-minutes."]}}